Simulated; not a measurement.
{"material": "amorphous SiO₂/largely crystalline HfO₂ with an oxide layer of 50% Be and 50% Ge", "family": "dipole layers between amorphous silica and largely crystalline hafnia", "design": {"dopant": "Be", "codopant": "Ge", "share": 50}, "added_cations_1e14_per_cm2": {"Be": 3.63, "Ge": 3.63}, "method": "Learned potentials made this structure. NEP89 quenched the two films, and PET-MAD relaxed them, and then, with every mass set to 25 u, melted the middle of the stack at 5000 K, held it at 3200 K for 4.5 ps, cooled it to 1400 K in 9 ps and then to 100 K, and relaxed it. r²SCAN at 500 eV (PAW, Γ point, dipole correction) then relaxed it for up to 12 steps, towards 0.12 eV/Å. Atoms tagged 0 stayed where the potentials put them, and those tagged 2 moved as one body. The undoped stacks' and crystalline oxides' values were calculated beforehand in the DFT code, with the same PAW files. A threshold shift is the vacuum step of a blank, which is the same stack with a layer of HfO₂, less this stack's.", "check_against_measurements": "This method missed its check: for six elements, differences between mean shifts were 0.32 V off, where 0.25 was allowed and predicting no change gives 0.44. That supports a large change's direction, and not its size. The other quantities are unchecked. No measured shift was compared for Be. No measured shift was compared for Ge.", "limits": "There is no silicon channel, gate metal or fixed charge, and the layer was put at the interface by hand. The potentials have no explicit long-range electrostatics. PET-MAD's energies favour large dipoles more than r²SCAN's do, so it probably exaggerates differences between layers. The slab's free faces can set its gap. The melt's height is fixed by an assumed volume for each oxide, which the added thickness mostly repeats.", "note": "This is one small glass. Its step scatters from glass to glass by 0.6 to 1.2 V, depending on the layer, so only the mean of many is a prediction. A state's shares are as the DFT code divides it among the atoms, and another division would give other shares.", "zero_of_the_shifts": "The blank only adds HfO₂ to HfO₂, which should shift nothing, yet its vacuum step lies 0.26 ± 0.05 V from that of the stack with no layer, for an unknown cause. So the zero of these shifts is unsure by about that much, and those from the blank were mostly more negative than the measured ones.", "threshold_shift_of_all_cells_V": {"mean": 0.158, "standard_error": 0.072, "cells": 126, "mean_from_the_stack_with_no_layer": 0.423}, "r2SCAN": {"vacuum_step_hafnia_less_silica_eV": -1.651, "slab_gap_eV": 4.461, "highest_filled_state_shares": {"O": 0.95, "Si": 0.0, "Hf": 0.05, "Ge": 0.0, "Be": 0.0}, "lowest_empty_state_shares": {"O": 0.54, "Si": 0.06, "Hf": 0.18, "Ge": 0.2, "Be": 0.02}, "threshold_shift_V": -0.245, "largest_force_left_eV_per_angstrom": 0.032, "dopants": {"Be": {"effective_coordination_number": 3.07, "oxygen_bond_angstrom": 1.569, "share_of_its_oxygens_on_Si": 0.5, "share_of_its_oxygens_on_Hf": 0.4}, "Ge": {"effective_coordination_number": 3.89, "oxygen_bond_angstrom": 1.754, "share_of_its_oxygens_on_Si": 0.53, "share_of_its_oxygens_on_Hf": 0.47}}, "Si_O_Si_bridges": 41, "oxygens_on_one_Si": 15, "O_O_bonds": 0}, "structure_from_the_learned_potentials": {"cell_angstrom": [10.5, 10.5, 28.0], "elements": "O O O O Si Si O Si Si Si Si O O Si O O O O Si O O O Si O O O Si Si O Si Si Si Si O O O O Si O O O Si O Si O O O O Si O O O O O O Si Si O Si O O O O O Si O O O O Si O O Hf O O O O O O O O O O O O O O Hf O Hf O Hf O O Hf O O O O O Hf Hf O Hf O O O O O Hf O Hf Hf Hf O Hf O Hf O Hf O O O O O O Hf Hf Hf O Hf O O O Hf Hf Hf O O O O Hf Hf O O Ge O Be O O Be O Ge O O O O O Ge O Be Ge O Be", "tags": "11100110101111110100100100100100010101110111101110000011010011101010010111211112112221122211221212112121222222211222121212121112221211212112111211111111111111111111", "positions_angstrom": [[10.275, 4.54, 8.652], [2.51, 0.011, 13.104], [3.283, 4.709, 12.129], [1.158, 9.436, 7.094], [10.282, 9.322, 7.9], [0.266, 6.968, 11.386], [1.834, 9.783, 15.664], [3.871, 9.848, 6.408], [1.908, 3.804, 12.127], [7.702, 5.45, 6.359], [4.124, 0.126, 9.35], [4.26, 6.792, 10.818], [1.101, 4.272, 10.804], [9.12, 9.094, 15.62], [4.278, 6.901, 13.354], [6.041, 0.248, 17.923], [6.388, 6.367, 6.16], [0.419, 0.43, 11.511], [8.786, 3.986, 8.752], [4.925, 8.612, 6.238], [0.74, 6.689, 9.859], [4.45, 1.598, 8.729], [5.206, 7.167, 6.921], [6.35, 8.619, 11.997], [5.641, 7.363, 8.486], [8.546, 9.056, 5.32], [4.54, 3.149, 15.166], [4.771, 2.083, 7.216], [7.656, 3.997, 5.625], [0.993, 5.13, 9.457], [1.164, 9.407, 5.482], [3.706, 4.853, 7.816], [9.131, 0.048, 5.723], [4.842, 4.943, 9.006], [3.899, 6.18, 6.881], [8.274, 3.835, 10.236], [9.299, 10.493, 7.352], [8.043, 5.129, 11.194], [5.462, 7.021, 15.864], [9.381, 5.458, 14.498], [9.624, 7.906, 7.439], [9.886, 9.793, 10.94], [1.743, 6.831, 12.191], [6.68, 10.031, 11.352], [5.553, 10.246, 10.132], [0.422, 7.996, 5.074], [2.924, 0.134, 10.463], [6.795, 6.003, 10.58], [5.418, 6.29, 9.724], [3.931, 3.467, 6.984], [6.352, 2.299, 7.084], [4.395, 0.877, 6.173], [0.125, 0.099, 5.016], [2.744, 9.601, 5.223], [6.605, 0.696, 12.509], [2.03, 0.701, 11.714], [9.46, 7.758, 5.804], [10.238, 7.981, 15.086], [7.792, 2.586, 6.43], [8.871, 6.288, 5.584], [9.394, 6.006, 11.537], [7.656, 4.286, 12.526], [10.201, 8.424, 11.768], [8.246, 1.367, 5.441], [5.263, 6.008, 14.628], [8.867, 2.793, 7.642], [2.321, 2.272, 11.871], [2.251, 5.004, 8.515], [7.91, 5.144, 7.965], [3.318, 6.319, 12.104], [3.472, 9.816, 7.996], [10.442, 9.493, 9.461], [1.815, 2.391, 17.068], [3.123, 6.028, 19.145], [1.439, 9.462, 22.981], [4.238, 4.727, 14.805], [0.826, 5.583, 15.77], [7.779, 4.122, 17.538], [5.526, 5.671, 18.47], [6.682, 5.964, 22.984], [3.996, 8.621, 17.3], [0.502, 3.771, 17.934], [1.754, 7.712, 21.164], [9.497, 9.467, 22.931], [9.493, 5.971, 22.938], [7.578, 8.662, 15.491], [0.872, 0.917, 18.061], [5.534, 0.714, 22.552], [4.284, 4.222, 20.971], [8.126, 5.968, 21.462], [6.43, 7.984, 18.012], [4.634, 7.567, 18.835], [4.284, 0.714, 20.966], [7.009, 4.216, 21.168], [7.058, 6.14, 17.207], [7.008, 0.716, 21.168], [2.948, 4.149, 17.256], [4.24, 5.974, 22.929], [8.195, 6.07, 19.306], [5.231, 3.055, 16.649], [5.538, 4.216, 22.555], [4.426, 0.875, 18.931], [7.008, 7.716, 21.17], [4.329, 4.087, 18.767], [1.757, 0.714, 21.164], [9.536, 0.716, 20.978], [9.496, 2.466, 22.933], [6.683, 9.466, 22.984], [1.754, 4.218, 21.158], [2.872, 9.464, 21.448], [4.241, 9.467, 22.921], [9.571, 0.423, 18.802], [2.017, 9.594, 17.845], [0.291, 0.714, 22.559], [9.535, 4.218, 20.979], [5.533, 7.715, 22.556], [3.366, 9.529, 19.409], [0.292, 4.215, 22.559], [9.454, 10.418, 14.714], [0.289, 7.713, 22.562], [8.37, 9.409, 19.407], [1.438, 5.961, 22.982], [3.223, 0.792, 17.339], [1.438, 2.468, 22.975], [1.454, 7.72, 17.1], [3.074, 2.478, 19.308], [6.946, 2.188, 17.469], [2.874, 5.966, 21.45], [8.124, 9.466, 21.46], [4.241, 2.467, 22.92], [9.31, 4.328, 18.871], [6.682, 2.466, 22.979], [5.687, 2.559, 19.071], [6.68, 0.803, 15.651], [8.126, 2.466, 21.458], [9.579, 7.788, 18.771], [2.873, 2.467, 21.446], [0.525, 2.259, 15.527], [8.524, 2.342, 19.302], [9.536, 7.713, 20.978], [0.21, 6.045, 19.018], [1.575, 5.669, 17.641], [5.834, 9.308, 16.357], [4.283, 7.714, 20.968], [8.328, 2.414, 14.353], [6.797, 1.484, 14.037], [8.286, 10.11, 10.891], [0.384, 4.782, 14.523], [8.838, 1.431, 17.043], [4.572, 9.933, 14.898], [1.127, 8.357, 15.692], [6.708, 4.99, 15.375], [3.064, 0.228, 14.742], [5.512, 2.669, 13.967], [3.198, 2.1, 15.148], [9.015, 6.666, 16.964], [9.546, 9.355, 17.176], [1.036, 4.073, 13.411], [9.475, 1.529, 15.382], [6.518, 6.39, 13.499], [5.751, 7.484, 12.67], [7.781, 5.136, 14.01], [0.507, 9.225, 19.194], [9.941, 6.472, 15.664]]}, "structure_after_r2SCAN": {"cell_angstrom": [10.5, 10.5, 28.0], "elements": "O O O O Si Si O Si Si Si Si O O Si O O O O Si O O O Si O O O Si Si O Si Si Si Si O O O O Si O O O Si O Si O O O O Si O O O O O O Si Si O Si O O O O O Si O O O O Si O O Hf O O O O O O O O O O O O O O Hf O Hf O Hf O O Hf O O O O O Hf Hf O Hf O O O O O Hf O Hf Hf Hf O Hf O Hf O Hf O O O O O O Hf Hf Hf O Hf O O O Hf Hf Hf O O O O Hf Hf O O Ge O Be O O Be O Ge O O O O O Ge O Be Ge O Be", "tags": "11100110101111110100100100100100010101110111101110000011010011101010010111211112112221122211221212112121222222211222121212121112221211212112111211111111111111111111", "positions_angstrom": [[10.267, 4.546, 8.588], [2.324, -0.039, 13.048], [3.149, 4.705, 12.097], [1.158, 9.436, 7.094], [10.282, 9.322, 7.9], [0.166, 6.966, 11.341], [1.508, 9.736, 15.606], [3.871, 9.848, 6.408], [1.761, 3.819, 12.116], [7.702, 5.45, 6.359], [4.056, 0.143, 9.352], [4.218, 6.77, 10.821], [1.004, 4.265, 10.76], [8.778, 9.06, 15.579], [4.077, 6.898, 13.35], [5.684, 0.181, 17.903], [6.388, 6.367, 6.16], [0.276, 0.454, 11.471], [8.786, 3.986, 8.752], [4.925, 8.612, 6.238], [0.664, 6.691, 9.818], [4.45, 1.598, 8.729], [5.206, 7.167, 6.921], [6.216, 8.605, 12.051], [5.641, 7.363, 8.486], [8.546, 9.056, 5.32], [4.223, 3.096, 15.119], [4.771, 2.083, 7.216], [7.656, 3.997, 5.625], [0.962, 5.139, 9.418], [1.164, 9.407, 5.482], [3.706, 4.853, 7.816], [9.131, 0.048, 5.723], [4.833, 4.939, 9.005], [3.899, 6.18, 6.881], [8.274, 3.822, 10.23], [9.299, 10.493, 7.352], [7.982, 5.109, 11.18], [5.172, 6.95, 15.846], [9.101, 5.418, 14.458], [9.624, 7.906, 7.439], [9.769, 9.786, 10.925], [1.636, 6.837, 12.14], [6.559, 9.997, 11.369], [5.444, 10.201, 10.148], [0.422, 7.996, 5.074], [2.818, 0.208, 10.426], [6.762, 6.003, 10.558], [5.388, 6.293, 9.721], [3.931, 3.467, 6.984], [6.352, 2.299, 7.084], [4.395, 0.877, 6.173], [0.125, 0.099, 5.016], [2.744, 9.601, 5.223], [6.452, 0.697, 12.482], [1.886, 0.716, 11.679], [9.46, 7.758, 5.804], [9.897, 7.946, 15.056], [7.792, 2.586, 6.43], [8.871, 6.288, 5.584], [9.324, 5.984, 11.523], [7.501, 4.253, 12.47], [10.094, 8.413, 11.739], [8.246, 1.367, 5.441], [5.0, 5.944, 14.596], [8.867, 2.793, 7.642], [2.164, 2.278, 11.921], [2.251, 5.004, 8.515], [7.91, 5.144, 7.965], [3.198, 6.312, 12.061], [3.472, 9.816, 7.996], [10.373, 9.48, 9.465], [1.486, 2.338, 17.055], [2.757, 5.965, 19.126], [1.062, 9.396, 22.946], [3.948, 4.681, 14.76], [0.516, 5.569, 15.738], [7.426, 4.054, 17.522], [5.158, 5.599, 18.43], [6.305, 5.898, 22.948], [3.653, 8.536, 17.268], [0.157, 3.725, 17.896], [1.377, 7.645, 21.129], [9.12, 9.401, 22.896], [9.117, 5.905, 22.903], [7.241, 8.62, 15.455], [0.523, 0.857, 18.025], [5.158, 0.648, 22.517], [3.907, 4.155, 20.936], [7.749, 5.901, 21.426], [6.084, 7.912, 18.008], [4.28, 7.501, 18.807], [3.907, 0.648, 20.931], [6.633, 4.15, 21.133], [6.716, 6.06, 17.194], [6.632, 0.649, 21.132], [2.604, 4.106, 17.219], [3.863, 5.908, 22.894], [7.83, 6.004, 19.267], [4.899, 3.003, 16.609], [5.161, 4.149, 22.52], [4.071, 0.81, 18.898], [6.631, 7.65, 21.135], [3.97, 4.026, 18.737], [1.38, 0.648, 21.129], [9.159, 0.649, 20.942], [9.119, 2.399, 22.897], [6.306, 9.4, 22.948], [1.378, 4.152, 21.123], [2.495, 9.397, 21.412], [3.864, 9.4, 22.886], [9.222, 0.369, 18.773], [1.663, 9.538, 17.808], [-0.085, 0.647, 22.524], [9.158, 4.152, 20.944], [5.157, 7.649, 22.521], [3.002, 9.462, 19.369], [-0.085, 4.148, 22.524], [9.103, 10.395, 14.685], [-0.088, 7.646, 22.527], [8.011, 9.357, 19.369], [1.061, 5.894, 22.947], [2.887, 0.725, 17.296], [1.062, 2.401, 22.94], [1.095, 7.683, 17.067], [2.697, 2.414, 19.258], [6.593, 2.131, 17.439], [2.498, 5.899, 21.415], [7.747, 9.4, 21.425], [3.864, 2.4, 22.885], [8.963, 4.27, 18.836], [6.306, 2.399, 22.944], [5.315, 2.495, 19.037], [6.362, 0.767, 15.632], [7.749, 2.399, 21.423], [9.218, 7.742, 18.737], [2.496, 2.401, 21.41], [0.213, 2.209, 15.501], [8.159, 2.28, 19.277], [9.16, 7.646, 20.942], [-0.155, 5.992, 18.98], [1.225, 5.622, 17.615], [5.506, 9.239, 16.341], [3.907, 7.648, 20.933], [8.007, 2.422, 14.379], [6.508, 1.456, 14.028], [8.162, 10.068, 10.896], [0.12, 4.798, 14.458], [8.507, 1.401, 17.024], [4.265, 9.876, 14.894], [0.79, 8.315, 15.649], [6.412, 4.906, 15.337], [2.765, 0.176, 14.717], [5.202, 2.609, 13.923], [2.893, 2.042, 15.116], [8.667, 6.598, 16.924], [9.196, 9.313, 17.139], [0.86, 4.122, 13.377], [9.156, 1.496, 15.373], [6.281, 6.31, 13.475], [5.573, 7.469, 12.69], [7.509, 5.039, 13.987], [0.15, 9.17, 19.168], [9.609, 6.431, 15.633]]}, "run_times": ["melt and quench of 2 cells with the learned potential PET-MAD, 64 runs (164 atoms): 3,076 to 6,267 s each on 4 vCPUs (AMD EPYC).", "r²SCAN relaxation, 128 runs (164 atoms): 103 to 547 s each on 16 vCPUs (AMD EPYC, Intel Xeon).", "HSE06 single point, 4 runs (164 atoms): 415 to 1,285 s each on 16 vCPUs (AMD EPYC, Intel Xeon)."]}